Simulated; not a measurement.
{"formula": "BiGaAlSe4", "space_group": "P4/nnc", "property": "electric field gradients and quadrupole couplings", "method": {"name": "r²SCAN+rVV10", "program": "dft", "known_error": "In our tests on 74 crystals, 83 quadrupole couplings of various elements lay typically 10% from the measured ones, and within 25% four times in five, though small ones can be far off."}, "notes": ["The gradients are for atoms at rest. Vzz is the tensor's principal value of largest size. A coupling is the size of eQVzz/h, for the isotope's tabulated quadrupole moment Q (Stone, IAEA, INDC(NDS)-0833, 2021, and for Bi arXiv:2503.19488). The gradients are calculated with harder PAW data than usual, which can change the gradients at elements other than Bi by about a tenth.", "Spin–orbit coupling is left out, which can move the gradients at and beside Bi. In our tests it moved some heavy elements' by next to nothing, and Bi's in Bi₂Se₃ by over half.", "The remaining notes are on the crystal's structure and ground state.", "Without spin–orbit coupling, the gap in r²SCAN+rVV10 of a compound of Pb, Bi or Po can be far wider than the real one, as it is in PbTe and Bi₂Te₃.", "With spin–orbit coupling a gap in r²SCAN+rVV10 is usually too narrow, so it needn't be nearer the real one than the gap without."], "caution": "Some of these results are doubtful; see the notes after them.", "values": {"sites": {"Bi": {"Vzz_1e21_V_per_m2": -86.2, "asymmetry": 0.0, "Vzz_axis": "along c (towards a neighbouring Bi)", "isotope": "209Bi", "quadrupole_coupling_size_MHz": 880, "highest_NQR_line_MHz": 147}, "Ga": {"Vzz_1e21_V_per_m2": -1.66, "asymmetry": 0.28, "isotope": "69Ga", "quadrupole_coupling_size_MHz": 6.88, "highest_NQR_line_MHz": 3.48}, "Al": {"Vzz_1e21_V_per_m2": -0.6, "asymmetry": 0.0, "isotope": "27Al", "quadrupole_coupling_size_MHz": 2.14, "highest_NQR_line_MHz": 0.641}, "Se": {"Vzz_1e21_V_per_m2": -10.1, "asymmetry": 0.87}}}, "structure": {"origin_choice": 2, "cell": {"a": 7.779, "c": 12.482}, "sites": [["Bi", "4e", 0.25, 0.25, 0.1234], ["Ga", "4c", 0.25, 0.75, 0.75], ["Al", "4d", 0.25, 0.75, 0], ["Se", "16k", 0.0768, 0.5889, 0.1245]], "relaxed_in": "r²SCAN+rVV10", "starting_structure": "a calculated one from the Open Quantum Materials Database"}, "ground_state": {"method": "r²SCAN+rVV10", "program": "dft", "energy_above_hull_meV_per_atom": 2, "magnetic_order": "none"}, "notes_on_the_results": {"notes": ["By Löwdin's projections, Bi's p orbital along the axis of Vzz holds 1.05 electrons, and the two across it 0.72 each on average. These counts move charge from anions to cations, so they compare only between sites with like neighbours, and to about 0.03 electron. In our tests such counts followed large changes of a gradient, but not always those of about 10%.", "Where the asymmetry is near 1, Vzz's sign and axis say little.", "The remaining notes are on the crystal's structure and ground state.", "The ground state's band edges weren't searched for again with spin–orbit coupling, so its gap with that may be too wide."]}, "run_times": {"this_property": ["r²SCAN+rVV10 single point with electric field gradients (28 atoms, 75 k-points, 800 eV cutoff): 72 s on 16 vCPUs (AMD EPYC).", "r²SCAN+rVV10 single point (28 atoms, 75 k-points): 33 s on 16 vCPUs (AMD EPYC).", "Together these used 28 vCPU-minutes."]}}